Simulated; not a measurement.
{"formula": "SnO", "space_group": "P4/nmm", "property": "a calculation that gave no result", "of": {"calculation": "a search for hops corrected by DFT", "settings": {"ion": "O", "by": "interstitial", "directions": 1}}, "method": {"name": "a search for hops corrected by DFT, for the crystal as relaxed in r²SCAN+rVV10", "program": "UPET 0.3.1, and the DFT code"}, "caution": "The crystal's structure or ground state is in some doubt; see the notes after the results.", "structure": {"origin_choice": 2, "cell": {"a": 3.794, "c": 4.768}, "sites": [["Sn", "2c", 0.25, 0.25, 0.2403], ["O", "2a", 0.75, 0.25, 0]], "relaxed_in": "r²SCAN+rVV10", "starting_structure": "a measured one from the Crystallography Open Database"}, "ground_state": {"method": "r²SCAN+rVV10", "program": "dft", "energy_above_hull_meV_per_atom": 39, "magnetic_order": "none"}, "notes_on_the_results": {"notes": ["No barrier is given for interstitial O, since one candidate hop was only screened, and not followed to its saddle, and the learned potential errs too much for this defect to be sure that this hop isn't the lowest. The search ran in the learned potential PET-OMat, in a supercell of 64 atoms that repeats every 10.7 Å, with the crystal's lattice held. The interstitial is neutral, since the crystal is a metal. As the potential relaxes it, without DFT, the interstitial is at (0.25, 0.25, 0.56), with 1 Sn at 1.93 Å, 4 more Sn at 2.73 to 2.77 Å and 4 O at 2.86 Å. Energies are counted from the interstitial's lowest form, and the potential's values, with the same correction for the cell's size, are in brackets. Those, and the lengths of the hops, come from structures that the potential relaxed and DFT didn't. The hop calculated in r²SCAN+rVV10 is one of 2.72 Å, with its saddle at 1.02 eV (1.08). The potential's own energies, on structures that it relaxed and DFT didn't, give 1.08 eV. Taken as they stand, DFT's give a path in the ab plane at 1.02 eV, which includes 0.00 eV for the cell's size, from structures that the potential relaxed and DFT didn't. That figure fails a check, so it may be far off, and doesn't count as a value. Within one search, any second potential only recalculates the energies, with no atom moved, and its figures aren't given here.", "The remaining notes are on the crystal's structure and ground state.", "Only estimates put some other structures of this formula higher, so one may still be lower. They rest partly on a stored DFT result in the DFT code's r²SCAN+rVV10, and partly on structures that a learned potential relaxed, and DFT didn't.", "The ground state's bands, in r²SCAN+rVV10, touch or overlap only slightly, and that functional can close a real gap."]}, "run_times": {"this_calculation": ["The learned potential PET-MAD, relaxations and nudged elastic bands for an interstitial's hops (65 atoms, at least 6 paths, minima and saddles relaxed again with 321 atoms): 35 min on 16 vCPUs (AMD EPYC).", "The learned potential PET-OMat, relaxations and nudged elastic bands for an interstitial's hops (65 atoms, at least 10 paths, minima and saddles relaxed again with 321 atoms): 16 min on 16 vCPUs (Intel Xeon).", "The learned potential PET-OMat, finite-difference Hessian to precondition DFT's steps, 2 runs (65 atoms): 54 to 55 s each on 4 vCPUs (AMD EPYC).", "r²SCAN+rVV10 single point, 5 runs (65 atoms, 75 k-points): 1.7 to 9.0 min each on 16 vCPUs, summing to 28 min.", "Together these used 21 vCPU-hours."]}}